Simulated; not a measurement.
{"series": "Binding of L, with a charge of 0, to give Pd(II) with 2 × L, at a net charge of +2", "what_changes": "the ligand L", "about": "These values are gathered from the members' own records, and the series may have further members that aren't given here. A pair of members is compared in the methods that have both. The methods disagree on it if two put it in opposite orders, each by more than any stated margin, and it's otherwise too close to tell if one is within that margin. Signs are counted likewise. A percentage is null where the mean size is within the margin. Agreement between methods doesn't show that they're right.", "quantities": [{"quantity": "log₁₀ K of binding, with 12 outer waters", "methods_and_checks": ["Single points in def2-TZVPD and SMD water, with any CCSD(T) in a local approximation (DLPNO) and near its basis limit, on B3LYP-D4's structures and vibrations of the lowest forms that a learned potential proposed, at 25 °C. Any CCSD(T) has ωB97M-V's outer waters. All methods share their arrangements, which scatter by about 6 kJ/mol a solute, so small differences between members may be chance. Against 553 binding constants that were measured, or follow from measured constants, ωB97M-V's values with 12 outer waters were 2.5 powers of ten off on average (50% of their mean size), with a mean error of +1.8. The other methods' average misses were: PBE0-D3(BJ) 3.3, r²SCAN-D4 2.9, CCSD(T) 2.5 (on 131). Between like-charged cases that differ only in the ion or the ligand, the 2741 changes were off by 67% of their measured mean size, and 92% of the 1754 of a power of ten or more had the right sign. Within one oxidation state, the 2708 changes were off by 67% of their measured mean size, and 92% of the 1736 of a power of ten or more had the right sign. The check of ωB97M-V, whose marks were 2 powers of ten, 50% and 85%, was missed."], "members": [{"member": "1,2,4-triazole, as C₂H₃N₃", "note": "[Pd(C₂H₃N₃)(H₂O)₃]²⁺ + C₂H₃N₃ ⇌ [Pd(C₂H₃N₃)₂(H₂O)₂]²⁺ + H₂O.", "ωB97M-V": 9.5, "PBE0-D3(BJ)": 9.2, "r²SCAN-D4": 9.4, "CCSD(T)": 10.5}, {"member": "ammonia, as NH₃", "note": "[Pd(NH₃)(H₂O)₃]²⁺ + NH₃ ⇌ [Pd(NH₃)₂(H₂O)₂]²⁺ + H₂O.", "ωB97M-V": 10.1, "PBE0-D3(BJ)": 9.6, "r²SCAN-D4": 9.0, "CCSD(T)": 11.0}, {"member": "ethanolamine, as C₂H₇NO", "note": "[Pd(C₂H₇NO)(H₂O)₂]²⁺ + C₂H₇NO ⇌ [Pd(C₂H₇NO)₂]²⁺ + 2 H₂O.", "ωB97M-V": 11.2, "PBE0-D3(BJ)": 11.7, "r²SCAN-D4": 10.4, "CCSD(T)": 13.0}, {"member": "ethylenediamine, as C₂H₈N₂", "note": "[Pd(C₂H₈N₂)(H₂O)₂]²⁺ + C₂H₈N₂ ⇌ [Pd(C₂H₈N₂)₂]²⁺ + 2 H₂O. Its record lists a doubt.", "ωB97M-V": 19.1, "PBE0-D3(BJ)": 20.0, "r²SCAN-D4": 17.9, "CCSD(T)": 21.4}, {"member": "hydroxylamine, as NH₂OH", "note": "[Pd(NH₂OH)(H₂O)₃]²⁺ + NH₂OH ⇌ [Pd(NH₂OH)₂(H₂O)₂]²⁺ + H₂O. Its record lists a doubt.", "ωB97M-V": 9.7, "PBE0-D3(BJ)": 10.7, "r²SCAN-D4": 11.0, "CCSD(T)": 10.7}, {"member": "imidazole, as C₃H₄N₂", "note": "[Pd(C₃H₄N₂)(H₂O)₃]²⁺ + C₃H₄N₂ ⇌ [Pd(C₃H₄N₂)₂(H₂O)₂]²⁺ + H₂O. Its record lists a doubt.", "ωB97M-V": 9.7, "PBE0-D3(BJ)": 9.6, "r²SCAN-D4": 9.4, "CCSD(T)": 10.7}, {"member": "pyrazole, as C₃H₄N₂", "note": "[Pd(C₃H₄N₂)(H₂O)₃]²⁺ + C₃H₄N₂ ⇌ [Pd(C₃H₄N₂)₂(H₂O)₂]²⁺ + H₂O.", "ωB97M-V": 9.3, "PBE0-D3(BJ)": 9.3, "r²SCAN-D4": 9.1, "CCSD(T)": 10.1}], "agreement": {"margin": 0.5, "all methods": {"on_each_member's_sign": {"agree": 7, "disagree": 0}, "on_each_pair's_order": {"agree": 10, "disagree": 1, "too_close_to_tell": 10}}, "PBE0-D3(BJ) against ωB97M-V": {"on_each_member's_sign": {"agree": 7, "disagree": 0}, "on_each_pair's_order": {"agree": 11, "disagree": 0, "too_close_to_tell": 10}, "mean_difference": 0.214, "mean_absolute_difference_as_percent_of_the_mean_size": 4.2, "mean_absolute_difference_in_changes_between_members_as_percent_of_their_mean_size": 22.6}, "r²SCAN-D4 against ωB97M-V": {"on_each_member's_sign": {"agree": 7, "disagree": 0}, "on_each_pair's_order": {"agree": 10, "disagree": 1, "too_close_to_tell": 10}, "mean_difference": -0.343, "mean_absolute_difference_as_percent_of_the_mean_size": 6.4, "mean_absolute_difference_in_changes_between_members_as_percent_of_their_mean_size": 30.4}, "CCSD(T) against ωB97M-V": {"on_each_member's_sign": {"agree": 7, "disagree": 0}, "on_each_pair's_order": {"agree": 12, "disagree": 0, "too_close_to_tell": 9}, "mean_difference": 1.26, "mean_absolute_difference_as_percent_of_the_mean_size": 11.2, "mean_absolute_difference_in_changes_between_members_as_percent_of_their_mean_size": 19.0}}}, {"quantity": "log₁₀ K of binding, with no outer waters", "methods_and_checks": ["Single points in def2-TZVPD and SMD water, with any CCSD(T) in a local approximation (DLPNO) and near its basis limit, on B3LYP-D4's structures and vibrations of the lowest forms that a learned potential proposed, at 25 °C. Each species' form was chosen by ωB97M-V, allowing for outer waters, and so needn't be its lowest without them, or in another method. Against 553 binding constants that were measured, or follow from measured constants, ωB97M-V's values with no outer waters were 9.3 powers of ten off on average (185% of their mean size), with a mean error of +9.3. The other methods' average misses were: PBE0-D3(BJ) 10.0, r²SCAN-D4 10.1, LC-ωPBE-D3(BJ) 10.4, CCSD(T) 9.1 (on 188). Between like-charged cases that differ only in the ion or the ligand, the 2741 changes were off by 121% of their measured mean size, and 93% of the 1754 of a power of ten or more had the right sign. Within one oxidation state, the 2708 changes were off by 120% of their measured mean size, and 93% of the 1736 of a power of ten or more had the right sign. The check of ωB97M-V, whose marks were 2 powers of ten, 50% and 85%, was missed."], "members": [{"member": "1,2,4-triazole, as C₂H₃N₃", "note": "[Pd(C₂H₃N₃)(H₂O)₃]²⁺ + C₂H₃N₃ ⇌ [Pd(C₂H₃N₃)₂(H₂O)₂]²⁺ + H₂O.", "ωB97M-V": 8.3, "PBE0-D3(BJ)": 9.4, "r²SCAN-D4": 9.0, "LC-ωPBE-D3(BJ)": 9.9, "CCSD(T)": 9.3}, {"member": "ammonia, as NH₃", "note": "[Pd(NH₃)(H₂O)₃]²⁺ + NH₃ ⇌ [Pd(NH₃)₂(H₂O)₂]²⁺ + H₂O.", "ωB97M-V": 13.2, "PBE0-D3(BJ)": 14.4, "r²SCAN-D4": 13.9, "LC-ωPBE-D3(BJ)": 14.2, "CCSD(T)": 14.1}, {"member": "ethanolamine, as C₂H₇NO", "note": "[Pd(C₂H₇NO)(H₂O)₂]²⁺ + C₂H₇NO ⇌ [Pd(C₂H₇NO)₂]²⁺ + 2 H₂O.", "ωB97M-V": 14.6, "PBE0-D3(BJ)": 15.8, "r²SCAN-D4": 15.6, "LC-ωPBE-D3(BJ)": 16.1, "CCSD(T)": 16.5}, {"member": "ethylenediamine, as C₂H₈N₂", "note": "[Pd(C₂H₈N₂)(H₂O)₂]²⁺ + C₂H₈N₂ ⇌ [Pd(C₂H₈N₂)₂]²⁺ + 2 H₂O. Its record lists a doubt.", "ωB97M-V": 24.7, "PBE0-D3(BJ)": 26.6, "r²SCAN-D4": 25.7, "LC-ωPBE-D3(BJ)": 27.1, "CCSD(T)": 27.0}, {"member": "hydroxylamine, as NH₂OH", "note": "[Pd(NH₂OH)(H₂O)₃]²⁺ + NH₂OH ⇌ [Pd(NH₂OH)₂(H₂O)₂]²⁺ + H₂O. Its record lists a doubt.", "ωB97M-V": 9.3, "PBE0-D3(BJ)": 10.6, "r²SCAN-D4": 10.6, "LC-ωPBE-D3(BJ)": 10.2, "CCSD(T)": 10.3}, {"member": "imidazole, as C₃H₄N₂", "note": "[Pd(C₃H₄N₂)(H₂O)₃]²⁺ + C₃H₄N₂ ⇌ [Pd(C₃H₄N₂)₂(H₂O)₂]²⁺ + H₂O. Its record lists a doubt.", "ωB97M-V": 12.6, "PBE0-D3(BJ)": 13.7, "r²SCAN-D4": 13.4, "LC-ωPBE-D3(BJ)": 14.2, "CCSD(T)": 13.6}, {"member": "pyrazole, as C₃H₄N₂", "note": "[Pd(C₃H₄N₂)(H₂O)₃]²⁺ + C₃H₄N₂ ⇌ [Pd(C₃H₄N₂)₂(H₂O)₂]²⁺ + H₂O.", "ωB97M-V": 8.9, "PBE0-D3(BJ)": 10.1, "r²SCAN-D4": 10.0, "LC-ωPBE-D3(BJ)": 10.6, "CCSD(T)": 9.8}], "agreement": {"margin": 0.5, "all methods": {"on_each_member's_sign": {"agree": 7, "disagree": 0}, "on_each_pair's_order": {"agree": 17, "disagree": 0, "too_close_to_tell": 4}}, "PBE0-D3(BJ) against ωB97M-V": {"on_each_member's_sign": {"agree": 7, "disagree": 0}, "on_each_pair's_order": {"agree": 20, "disagree": 0, "too_close_to_tell": 1}, "mean_difference": 1.29, "mean_absolute_difference_as_percent_of_the_mean_size": 9.8, "mean_absolute_difference_in_changes_between_members_as_percent_of_their_mean_size": 4.3}, "r²SCAN-D4 against ωB97M-V": {"on_each_member's_sign": {"agree": 7, "disagree": 0}, "on_each_pair's_order": {"agree": 19, "disagree": 0, "too_close_to_tell": 2}, "mean_difference": 0.943, "mean_absolute_difference_as_percent_of_the_mean_size": 7.2, "mean_absolute_difference_in_changes_between_members_as_percent_of_their_mean_size": 4.3}, "LC-ωPBE-D3(BJ) against ωB97M-V": {"on_each_member's_sign": {"agree": 7, "disagree": 0}, "on_each_pair's_order": {"agree": 18, "disagree": 0, "too_close_to_tell": 3}, "mean_difference": 1.53, "mean_absolute_difference_as_percent_of_the_mean_size": 11.7, "mean_absolute_difference_in_changes_between_members_as_percent_of_their_mean_size": 9.3}, "CCSD(T) against ωB97M-V": {"on_each_member's_sign": {"agree": 7, "disagree": 0}, "on_each_pair's_order": {"agree": 18, "disagree": 0, "too_close_to_tell": 3}, "mean_difference": 1.29, "mean_absolute_difference_as_percent_of_the_mean_size": 9.8, "mean_absolute_difference_in_changes_between_members_as_percent_of_their_mean_size": 9.6}}}, {"quantity": "the product's shortest bond from the centre to that ligand, in Å", "methods_and_checks": ["B3LYP-D4 in C-PCM water, with no outer waters. Each species' form was chosen by ωB97M-V, allowing for outer waters, and so needn't be its lowest without them, or in another method."], "members": [{"member": "1,2,4-triazole, as C₂H₃N₃", "note": "In [Pd(C₂H₃N₃)₂(H₂O)₂]²⁺.", "B3LYP-D4": 1.989}, {"member": "ammonia, as NH₃", "note": "In [Pd(NH₃)₂(H₂O)₂]²⁺.", "B3LYP-D4": 2.019}, {"member": "ethanolamine, as C₂H₇NO", "note": "In [Pd(C₂H₇NO)₂]²⁺.", "B3LYP-D4": 2.026}, {"member": "ethylenediamine, as C₂H₈N₂", "note": "In [Pd(C₂H₈N₂)₂]²⁺.", "B3LYP-D4": 2.067}, {"member": "hydroxylamine, as NH₂OH", "note": "In [Pd(NH₂OH)₂(H₂O)₂]²⁺.", "B3LYP-D4": 2.017}, {"member": "imidazole, as C₃H₄N₂", "note": "In [Pd(C₃H₄N₂)₂(H₂O)₂]²⁺.", "B3LYP-D4": 1.982}, {"member": "pyrazole, as C₃H₄N₂", "note": "In [Pd(C₃H₄N₂)₂(H₂O)₂]²⁺.", "B3LYP-D4": 1.983}]}]}